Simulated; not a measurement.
{"formula": "SbAsTe3", "space_group": "C2/m", "property": "electronic permittivity and Born charges", "method": {"name": "HSE06 perturbation theory, with the ions held, on the structure from r²SCAN+rVV10", "program": "dft", "known_error": "In our tests of HSE06 on 19 crystals without moments, the electronic permittivity was typically 2% from the measured one, and at worst 35% too low."}, "notes": ["The structure's stability wasn't tested in HSE06.", "The remaining notes are on the crystal's structure and ground state.", "The ground state's two gaps alone don't show whether spin–orbit coupling has inverted the bands.", "Without spin–orbit coupling, a narrow gap in r²SCAN+rVV10 of a compound of Sb, Te, Hg or Tl can be too wide as well as too narrow.", "With spin–orbit coupling a gap in r²SCAN+rVV10 is usually too narrow, unless the bands are inverted, so it needn't be nearer the real one than the gap without."], "caution": "Some of these results are doubtful; see the notes after them.", "values": {"electronic_permittivity": null, "refractive_index": null, "principal_refractive_indices": null, "birefringence": null, "reflectance_below_the_gap": null, "electronic_polarisability_Å3_per_formula_unit": null, "electronic_permittivity_tensor": null, "born_charges_e": null}, "structure": {"cell": {"a": 14.746, "b": 4.151, "c": 10.344, "beta": 96.66}, "sites": [["Sb", "4i", 0.1984, 0, 0.1413], ["As", "4i", 0.3795, 0, 0.5556], ["Te", "4i", 0.0323, 0, 0.3021], ["Te", "4i", 0.2201, 0, 0.6518], ["Te", "4i", 0.381, 0, 0.0456]], "relaxed_in": "r²SCAN+rVV10", "starting_structure": "a calculated one, made by putting other elements into a structure from the Materials Project or the Crystallography Open Database and relaxing it with the learned potential PET-OMat"}, "ground_state": {"method": "r²SCAN+rVV10", "program": "dft", "energy_above_hull_meV_per_atom": 16, "magnetic_order": "none"}, "notes_on_the_results": {"notes": ["The numbers that follow are only as calculated, and are too unsure to count as results. The response to a field didn't converge with the k-points of our usual mesh, and no finer one was run.", "Electronic permittivity ε∞, with the ions held: 29.66 along b, and from 16.27 to 25.08 in the plane of a and c, with a mean of 23.67. Well below the gap and above the vibrations, the mean gives a refractive index of 4.865, and the birefringence is 1.413.", "Born charges in e, as means over directions: Sb +6.89 (principal values +3.21, +8.73 and +8.75), As +4.12 (principal values +0.64, +4.55 and +7.16), Te1 −3.18 (principal values −4.36, −4.09 and −1.09), Te2 −3.97 (principal values −6.33, −5.69 and +0.12), Te3 −3.86 (principal values −5.21, −4.47 and −1.89).", "Where the gap without exact exchange is narrow or closed, as it is here, HSE06's electronic permittivity can be far off.", "Spin–orbit coupling may invert the bands, and these values, which leave it out, could then be far off.", "The remaining notes are on the crystal's structure and ground state.", "Another structure of this formula, one from Alexandria in space group Pnma, lies 6 meV per atom below the crystal."]}, "run_times": {"this_property": ["HSE06 single point (10 atoms, 36 k-points): 18 s on 16 vCPUs (AMD EPYC).", "HSE06 DFPT permittivity and Born charges with their ground state (10 atoms, 36 k-points): 23 min on 32 vCPUs (AMD EPYC).", "Together these used 12 vCPU-hours."]}}